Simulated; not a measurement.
{"formula": "CsLiPuTe3", "space_group": "Cmcm", "property": "orbital make-up of the electronic states", "method": {"name": "r²SCAN+rVV10, with Löwdin's projections of the states", "program": "our DFT code", "known_error": "In our tests on 61 crystals, our DFT code and VASP agreed within 0.05 eV on a centre and 1 point on a share nine times in ten, but another choice of orbitals often changes a share by 10 to 60% of itself, and typically moves a centre by 0.1 eV, or by 0.3 for an early metal's d and 0.7 for a metal's p."}, "notes": ["Our DFT code projects the states on free atoms' orbitals, made orthogonal by Löwdin's method, and our own script averages over energy, so counts and shares are approximate.", "A shell's centre is the mean energy of the middle 80% of its filled states, over all its element's atoms, and its marks are the means around their 10% and 90% points. Its count includes its share of the bonds, so a formally empty shell has one too.", "Energies are from the valence-band top, and states are counted down to −12 eV, or −17 for Cs 5p, Pu 6d, Te 5s and Te 5p. A shell may have gaps between its marks, so its centre is a mean and needn't be a level. Weight in a distant band can pull a mark far out, and the centre too.", "In reality the 5f states of Pu are much changed by spin–orbit coupling and by correlation, which are left out, so their figures are only a rough guide.", "The shares of the highest filled and the lowest empty state are means over any states that are degenerate with them. Those within 0.3 eV can differ, since a flatter band nearby can outweigh that state.", "The rest of the states lies in shells that aren't named, such as most elements' outer s, or in no orbital, as between the atoms. Most metals' empty p shells aren't projected on, so their neighbours' counts and shares take in part of that weight.", "The empty d shell of Cs isn't projected on, so the other atoms' shares take in part of that weight.", "The d shell of Pu is wide enough to take in part of the neighbours' states, so its weight in the filled states can be too high.", "These states are calculated without spin–orbit coupling, which would split Cs 5p and Te 5p, and could mix or swap the make-up of the band edges.", "The remaining notes are on the crystal's structure and ground state.", "A partly filled 5f shell has several states in r²SCAN, and a calculation can end in one that is up to 0.1 eV per atom above the lowest, with another gap and another ranking of the magnetic orders.", "The ground state's band edges weren't searched for again with spin–orbit coupling, so its gap with that may be too wide. The ground state's two gaps alone don't show whether spin–orbit coupling has inverted the bands.", "r²SCAN+rVV10 can choose the wrong magnetic order, or give one to a crystal that really has none."], "caution": "The crystal's structure or ground state is in some doubt; see the notes after the results.", "structure": {"cell": {"a": 4.568, "b": 16.092, "c": 11.713}, "sites": [["Cs", "4c", 0, 0.2559, 0.25], ["Li", "4c", 0, 0.5399, 0.25], ["Pu", "4a", 0, 0, 0], ["Te", "4c", 0, 0.9453, 0.25], ["Te", "8f", 0, 0.377, 0.5455]], "relaxed_in": "r²SCAN+rVV10", "starting_structure": "a calculated one from the Open Quantum Materials Database"}, "values": {"filled_shells": {"Cs 5p": {"electrons_per_atom": 6.0, "centre_eV": -8.08, "lower_mark_eV": -8.2, "upper_mark_eV": -8.0}, "Pu 6d": {"electrons_per_atom": 2.5, "centre_eV": null, "lower_mark_eV": null, "upper_mark_eV": -1.0}, "Pu 5f": {"electrons_per_atom": 5.2, "centre_eV": -1.35, "lower_mark_eV": -1.9, "upper_mark_eV": -0.4}, "Te 5s": {"electrons_per_atom": 1.7, "centre_eV": -9.94, "lower_mark_eV": -10.4, "upper_mark_eV": -8.8}, "Te 5p": {"electrons_per_atom": 4.6, "centre_eV": -1.4, "lower_mark_eV": -2.6, "upper_mark_eV": -0.4}}, "shares_within_0.3_eV_of_the_valence_band_top_percent": {"Te 5p": 55, "Pu 5f": 40, "Pu 6d": 2, "the rest": 2}, "shares_within_0.3_eV_of_the_conduction_band_bottom_percent": {"Pu 5f": 84, "Te 5p": 13, "Pu 6d": 2, "the rest": 1}, "shares_of_the_highest_filled_state_percent": {"Pu 5f": 77, "Te 5p": 22, "the rest": 1}, "shares_of_the_lowest_empty_state_percent": {"Pu 5f": 93, "Te 5p": 4, "Pu 6d": 2, "the rest": 1}}, "ground_state": {"method": "r²SCAN+rVV10", "program": "our DFT code", "energy_above_hull_meV_per_atom": 33, "magnetic_order": "antiferromagnetic"}, "notes_on_the_results": {"notes": ["Part of Pu 6d lies far down, among the s bands, which pull its lower mark down to −10.0 eV, and can pull its centre too, which comes out at −3.07 eV, so neither is given as a value.", "The highest energy at which Cs 5p holds most of the states is −7.92 eV, and the next band begins 4.65 eV above that.", "The remaining notes are on the crystal's structure and ground state.", "The ground state's moments on plutonium are the spins alone, without the orbital moments that spin–orbit coupling brings. The real moments on plutonium, and their order, may be quite different, or they may vanish.", "In r²SCAN+rVV10, a gap as narrow as this crystal's is often half the real one, or less."]}, "run_times": {"this_property": ["Our DFT code, r²SCAN+rVV10 single point with density of states (24 atoms, 63 k-points, 240-point k-mesh for the density of states, spin-polarised): 7.5 min on 16 vCPUs (Intel Xeon)."]}}